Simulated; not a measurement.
{"formula": "C11H10BrN3O", "space_group": "P-1", "property": "effective masses", "method": {"name": "r²SCAN+rVV10 without spin–orbit coupling or phonons, as the bare bands' conductivity masses, averaged over each edge's carriers at 300 K", "program": "The DFT code and BoltzTraP2 26.3.1"}, "notes": ["A carrier's mass is the harmonic mean over directions.", "The distance to the next band is the least at one k-point, among the states within 0.1 eV of the edge.", "A density-of-states mass gives the effective density of states at 300 K, and can lie under the conductivity mass where a band isn't parabolic.", "Values are capped at 50 mₑ. A heavier mass is only rough, and the interpolation's noise can make it far too light.", "Coordinates of k are in the reciprocal axes of the conventional cell.", "The remaining notes are on the crystal's structure and ground state.", "In a crystal of molecules, the gap in r²SCAN+rVV10 was typically 35 to 45% narrower than by G₀W₀ in our tests."], "structure": {"cell": {"a": 5.464, "b": 6.451, "c": 15.085, "alpha": 85.95, "beta": 79.81, "gamma": 89.36}, "sites": [["C", "2i", -0.0051, 0.1156, 0.347], ["C", "2i", 0.153, 0.7107, 0.6643], ["C", "2i", 0.1753, 0.0794, 0.4076], ["C", "2i", 0.2107, 0.5265, 0.6115], ["C", "2i", 0.2803, 0.4183, 0.1224], ["C", "2i", 0.3355, 0.4105, 0.8062], ["C", "2i", 0.3235, 0.8825, 0.3995], ["C", "2i", 0.3453, 0.6264, 0.104], ["C", "2i", 0.3992, 0.619, 0.7871], ["C", "2i", 0.41, 0.2948, 0.1773], ["C", "2i", 0.4649, 0.2865, 0.8609], ["H", "2i", 0.1135, 0.3875, 0.6452], ["H", "2i", 0.1548, 0.5542, 0.5462], ["H", "2i", 0.134, 0.3521, 0.0933], ["H", "2i", 0.1816, 0.3442, 0.7814], ["H", "2i", 0.1982, 0.7488, 0.4126], ["H", "2i", 0.365, 0.1316, 0.1913], ["H", "2i", 0.4099, 0.494, 0.6019], ["H", "2i", 0.4238, 0.8741, 0.3303], ["H", "2i", 0.4114, 0.1257, 0.8774], ["H", "2i", 0.4539, 0.8748, 0.4465], ["O", "2i", 0.2077, 0.209, 0.4601], ["N", "2i", 0.0291, 0.0174, 0.7175], ["N", "2i", 0.1766, 0.9379, 0.7687], ["N", "2i", 0.2544, 0.7497, 0.737], ["Br", "2i", 0.1772, 0.7976, 0.0268]], "relaxed_in": "r²SCAN+rVV10", "starting_structure": "a measured one from the Crystallography Open Database"}, "values": {"electron_mass_mₑ": 6.8, "electron_masses_by_direction_mₑ": {"along [1−10]": 2.6, "at 6° from the normal to the ab plane": 26, "at 11° from [110]": "over 50"}, "electron_density_of_states_mass_mₑ": 8.4, "effective_density_of_conduction_states_at_300_K_per_cm3": 6.1e+20, "conduction_bottom_at": "near k = (0.34, −0.19, 0.05)", "distance_to_the_next_conduction_band_eV": 0.05, "hole_mass_mₑ": 23, "hole_masses_by_direction_mₑ": {"at 27° from a": 12, "at 21° from [11−1]": 30, "at 31° from [1−1−1]": "over 50"}, "hole_density_of_states_mass_mₑ": 13, "effective_density_of_valence_states_at_300_K_per_cm3": 1.2e+21, "valence_top_at": "zone-boundary point k = (0.5, 0.5, 0.5)", "distance_to_the_next_valence_band_eV": 0.02}, "ground_state": {"method": "r²SCAN+rVV10", "program": "dft", "energy_above_hull_meV_per_atom": 306, "magnetic_order": "none"}, "notes_on_the_results": {"notes": ["Electrons, whose edge lies at a point near k = (0.34, −0.19, 0.05): 2.62 mₑ along [1−10], 26.1 at 6° from the normal to the ab plane and 51 at 11° from [110], with a harmonic mean of 6.82. Their density-of-states mass, with all bands and valleys, is 8.40 mₑ. At the edge's own wavevector, the next band lies 0.18 eV higher. Among the states within 0.1 eV of the edge, that vertical distance falls to about 0.05 eV.", "Holes, whose edge lies at the zone-boundary point k = (0.5, 0.5, 0.5): 12.3 mₑ at 27° from a, 29.6 at 21° from [11−1] and 69 at 31° from [1−1−1], with a harmonic mean of 23.2. Their density-of-states mass, with all bands and valleys, is 12.9 mₑ. At the edge's own wavevector, the next band lies 0.18 eV lower. Among the states within 0.1 eV of the edge, that vertical distance falls to about 0.02 eV.", "The remaining notes are on the crystal's structure and ground state.", "Its volume ends 5% smaller than in the measured structure from which it began. The calculation leaves out thermal and zero-point expansion."], "on_the_method": {"known_error": "We have no test on crystals of molecules or on bands as narrow as its electrons' and holes', whose masses depend strongly on the functional, and whose real carriers often hop as small polarons."}}, "run_times": {"this_property": ["r²SCAN+rVV10 single point with band energies, 5 runs (52 atoms, 24 k-points): from 7 s (bands at 2 k-points) to 38 s (bands at 320 k-points) on 16 vCPUs (AMD EPYC), summing to 2.2 min.", "BoltzTraP2, band interpolation and Boltzmann transport (52 atoms, 7 bands, 325 irreducible k-points): 3 s on 4 vCPUs (Intel Xeon).", "Together these used 35 vCPU-minutes."]}}